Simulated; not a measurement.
{"formula": "C3H12NNaO8P2", "space_group": "P-1", "property": "band gap", "method": {"name": "HSE06, without phonons or spin–orbit coupling, but for the values that name the coupling", "program": "dft"}, "notes": ["Coordinates of k are in the reciprocal axes of the conventional cell."], "values": {"band_gap_eV": 6.67, "gap_type": "indirect", "valence_top_at": "zone-boundary point k = (0.5, 0.5, 0)", "conduction_bottom_at": "Γ", "least_direct_gap_eV": 6.77, "least_direct_gap_at": "Γ", "band_gap_with_spin_orbit_eV": 6.67}, "structure": {"cell": {"a": 5.827, "b": 9.062, "c": 9.229, "alpha": 85.86, "beta": 77.03, "gamma": 87.71}, "sites": [["Na", "2i", 0.2012, 0.3996, 0.3808], ["C", "2i", 0.1155, 0.0143, 0.8091], ["C", "2i", 0.1696, 0.9446, 0.6597], ["C", "2i", 0.3363, 0.8088, 0.6459], ["P", "2i", 0.2363, 0.6614, 0.7929], ["P", "2i", 0.3518, 0.744, 0.457], ["O", "2i", 0.0177, 0.3701, 0.1955], ["O", "2i", 0.1587, 0.6387, 0.4594], ["O", "2i", 0.261, 0.7279, 0.942], ["O", "2i", 0.3567, 0.8772, 0.3472], ["O", "2i", 0.3603, 0.2997, 0.9727], ["O", "2i", 0.3962, 0.3389, 0.5783], ["O", "2i", 0.4133, 0.5331, 0.7595], ["O", "2i", 0.4305, 0.1597, 0.3411], ["N", "2i", 0.0133, 0.1656, 0.7876], ["H", "2i", -0.0154, 0.9519, 0.8908], ["H", "2i", 0.0045, 0.9144, 0.6333], ["H", "2i", 0.0432, 0.785, 0.113], ["H", "2i", 0.1352, 0.2316, 0.7167], ["H", "2i", 0.1321, 0.8414, 0.2604], ["H", "2i", 0.2483, 0.0284, 0.5735], ["H", "2i", 0.2291, 0.3285, 0.0559], ["H", "2i", 0.2725, 0.0255, 0.8525], ["H", "2i", 0.3809, 0.3856, 0.9002], ["H", "2i", 0.4251, 0.7161, 0.9705], ["H", "2i", 0.3958, 0.4235, 0.6462], ["H", "2i", 0.4124, 0.0509, 0.3424]], "relaxed_in": "r²SCAN+rVV10", "starting_structure": "a measured one from the Crystallography Open Database"}, "ground_state": {"method": "r²SCAN+rVV10", "program": "dft", "energy_above_hull_meV_per_atom": 109, "band_gap_eV": 5.49, "magnetic_order": "none"}, "notes_on_the_results": {"notes": ["Spin–orbit coupling doesn't change the gap in r²SCAN on this structure, and so is taken not to change HSE06's."], "on_the_method": {"known_error": "In our tests on 19 crystals other than halides to which it gave over 6 eV, HSE06 missed the measured gap, mostly an edge of absorption, by 0.65 eV on average, and was usually too narrow."}}, "run_times": {"this_property": ["HSE06 single point with band energies (54 atoms, 12 k-points, bands at 4 k-points): 37 s on 16 vCPUs (AMD EPYC).", "r²SCAN single point, 2 runs (54 atoms): 8 s (24 k-points) and 18 s (84 k-points) on 16 vCPUs (AMD EPYC).", "r²SCAN single point with band energies, 2 runs (54 atoms, 24 k-points): 17 s (bands at 29 k-points) and 20 s (bands at 85 k-points) on 16 vCPUs (AMD EPYC).", "r²SCAN+SOC single point with band energies (54 atoms, 24 k-points, with a search for the band edges over many further k-points): 28 s on 16 vCPUs (AMD EPYC).", "Together these used 34 vCPU-minutes.", "Of these, the runs added for a study of the band edges with spin–orbit coupling (methods run: r²SCAN, r²SCAN+SOC) used 24 vCPU-minutes.", "A calculation may also rest on runs that weren't added for it."]}}